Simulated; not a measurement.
{"material": "amorphous Si₅Se₆₃Te₃₂", "nominal_atomic_percent": {"Se": 63.0, "Si": 5.0, "Te": 32.0}, "how_its_cells_were_made": "A learned potential (a NEP) cooled 6 melts of about 100 atoms (starting temperature 1200 K) at 0.7 K/ps, under 0.3 GPa, and another, PET-MAD, annealed them. VASP, in r²SCAN+rVV10 without spin, then relaxed each glass's atoms and volume at 0 K. The melts were cooled under a load, which was chosen to bring six trial glasses near their measured densities. So fast a quench leaves more disorder than a real glass has, and the composition may really crystallise or unmix.", "cell": "Number 5 of 6. One cell's values scatter about the glass's.", "atoms_in_the_cell": {"Se": 63, "Si": 5, "Te": 32}, "structure": {"method": "A learned potential's quench, last relaxed in r²SCAN+rVV10 by our DFT code.", "cubic_cell_side_angstrom": 14.801, "positions_angstrom": {"Se": [[6.14, 1.16, 4.94], [13.0, 8.17, 12.45], [5.88, 3.67, 9.54], [0.92, 12.44, 4.64], [9.83, 10.7, 1.16], [9.83, 0.36, 11.39], [6.24, 5.51, 12.61], [8.11, 7.31, 1.69], [13.65, 8.58, 8.91], [3.21, 0.83, 2.25], [12.0, 7.66, 1.34], [1.83, 10.81, 9.79], [6.03, 14.02, 3.54], [3.91, 14.37, 0.43], [1.81, 2.53, 1.35], [5.12, 7.5, 0.32], [2.49, 12.46, 0.46], [11.35, 6.73, 4.78], [6.67, 12.23, 4.89], [12.63, 13.31, 12.19], [0.16, 9.49, 12.98], [0.47, 10.1, 8.03], [8.89, 7.62, 14.36], [14.33, 9.14, 4.07], [3.27, 4.04, 6.02], [3.41, 10.97, 6.04], [13.0, 2.38, 11.32], [11.76, 1.56, 4.4], [1.45, 14.35, 11.73], [1.06, 5.78, 8.18], [8.33, 8.71, 6.39], [8.64, 1.33, 0.35], [3.23, 7.68, 3.25], [6.32, 0.5, 11.63], [4.04, 8.78, 11.32], [5.17, 9.7, 9.37], [1.97, 5.25, 14.11], [3.23, 5.34, 2.69], [7.55, 4.89, 10.79], [6.54, 7.91, 8.99], [5.92, 11.36, 13.71], [4.97, 2.43, 11.31], [12.36, 9.53, 10.67], [7.48, 5.04, 6.94], [9.84, 3.8, 13.02], [8.43, 10.78, 10.88], [13.08, 11.13, 0.44], [9.73, 2.08, 9.7], [2.05, 2.02, 9.28], [13.37, 4.64, 14.07], [0.25, 2.17, 4.6], [14.46, 13.62, 3.09], [14.4, 5.62, 2.78], [9.12, 14.43, 1.91], [10.94, 4.06, 1.75], [13.35, 3.18, 7.87], [5.27, 4.32, 3.35], [6.61, 4.23, 1.4], [6.4, 2.08, 0.41], [9.4, 1.76, 3.97], [11.96, 1.08, 14.6], [14.53, 2.08, 2.29], [11.2, 5.64, 10.43]], "Si": [[10.98, 3.47, 11.03], [12.67, 5.48, 1.26], [13.03, 7.39, 3.4], [11.54, 3.32, 14.46], [11.91, 0.62, 12.34]], "Te": [[2.12, 4.19, 11.79], [3.49, 10.83, 13.01], [0.6, 13.13, 9.72], [12.37, 12.25, 6.24], [10.29, 9.45, 4.86], [1.54, 7.79, 5.17], [7.8, 9.72, 2.71], [0.63, 6.24, 10.58], [7.1, 6.83, 5.14], [8.92, 11.71, 8.45], [11.47, 6.06, 7.8], [6.62, 8.04, 13.01], [12.37, 12.19, 2.62], [9.83, 4.03, 6.94], [6.01, 13.38, 7.9], [9.39, 12.27, 5.21], [8.94, 12.65, 14.76], [11.86, 0.29, 6.57], [2.81, 7.67, 14.02], [5.11, 13.37, 10.55], [5.78, 11.3, 1.49], [8.37, 0.81, 6.14], [0.05, 13.21, 13.63], [3.91, 2.08, 7.53], [11.62, 12.44, 8.88], [2.99, 11.31, 3.5], [8.7, 8.3, 10.49], [3.5, 13.46, 6.72], [13.86, 4.29, 5.55], [0.36, 9.51, 0.7], [0.05, 1.09, 7.95], [3.53, 6.22, 7.32]]}}, "density": {"method": "The volume that VASP's r²SCAN+rVV10 gave after the learned potential's quench.", "known_error": "It was about 4% under the measured density in 32 chalcogenide glasses and films.", "g_per_cm3": 4.71}, "thermal_conductivity": {"method": "Calculated by the harmonic theory of Allen and Feldman, in r²SCAN+rVV10 without spin, by our plane-wave PAW DFT code. That relaxed the cell's atoms again at its volume, to 0.003 eV/Å, and found its force constants by perturbation theory, at 300 eV and Γ. They were interpolated to 4×4×4 wavevectors, with the long-ranged forces of the Born charges. A mode's diffusivity sums its couplings to the others by the heat flux, and we gave that sum's delta function a Gaussian's standard deviation of 0.31 meV, which is four spacings of the lower half of the modes. The modes have Bose–Einstein statistics, and the structure is frozen at every temperature. Anharmonicity, the long free paths of sound waves, any electrons' heat and a film's interfaces are left out.", "known_error": "It usually reads low, and it failed its check on changes. For about 35 chalcogenide glasses and films at room temperature, it gave a median of about 0.75 of the measured value, and 0.6 to 1.15 for eight in ten. Most bulk selenides read about 0.7, as did Ge₂Sb₂Te₅, the best-measured film, while one laboratory's films and two Te-rich glasses mostly read high. It followed the changes among bulk Ge–Ga–Se glasses, but among like tellurides it did worse than assuming none. Other temperatures are unchecked, and many such glasses soften or crystallise below 600 K.", "at_300_k_w_per_m_k": 0.129, "along_x_y_and_z_at_300_k_w_per_m_k": [0.121, 0.132, 0.133], "by_temperature_w_per_m_k": {"100 K": 0.121, "150 K": 0.125, "200 K": 0.127, "250 K": 0.128, "300 K": 0.129, "400 K": 0.129, "500 K": 0.129, "600 K": 0.13}}, "dielectric_response": {"method": "Perturbation theory in r²SCAN+rVV10 by our DFT code, on one shifted k-point, with the ions' part from the harmonic modes at Γ. One soft mode can dominate that part in a cell.", "known_error": "These weren't checked against measurements, and defect levels in a quenched cell's gap can inflate them. In 99 chalcogenide cells the electronic constant was a median 6% above that of a method in VASP, and the static one 9%. In this cell, the program warned that the k-points may be too few for this response.", "electronic_dielectric_constant": 10.8, "static_dielectric_constant": 19.7, "mean_born_charges_e": {"Se": -0.6, "Si": 2.51, "Te": 0.79}}, "run_times": ["r²SCAN+rVV10 relaxation, perturbation theory with a field and Allen–Feldman sums in our DFT code (100 atoms): 1,103 s on 16 vCPUs (AMD EPYC)."]}